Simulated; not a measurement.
{"formula": "HgCd2Te2Se", "space_group": "Cmc2_1", "property": "point defect", "of": {"defect": "Te on Se's site"}, "method": {"name": "r²SCAN+rVV10 supercell at one k-point, searched from several starting structures in PBEsol, corrected for its size, and set against HSE06's band edges", "program": "VASP 6.6.1, with our DFT code for the band edges and the permittivity, and pydefect 0.10.1 for the correction"}, "notes": ["Charges from +2 to −2 were calculated, in a supercell of 48 atoms whose images lie 10.8 Å apart. There, at one mean-value k-point, away from Γ, VASP relaxed 17 defect structures with PBEsol, and then, with r²SCAN+rVV10, the best at each charge that the defect held. A relaxation stops, often at its first step in the second functional, once it is predicted to gain under 4 meV more in the first or 8 meV in the second, and that gain is counted. One that runs out of steps may have up to 50 meV left. The size correction (after Kumagai and Oba) uses a static permittivity of 12.6 to 13.7 by axis.", "An electron that might trap itself beside it wasn't sought. Only the nearest neighbours are listed, so longer bonds may be left out.", "The remaining notes are on the crystal's structure and ground state.", "Without spin–orbit coupling, a narrow gap in r²SCAN+rVV10 of a compound of Sb, Te, Hg or Tl can be too wide as well as too narrow.", "With spin–orbit coupling a gap in r²SCAN+rVV10 is usually too narrow, so it needn't be nearer the real one than the gap without."], "caution": "Some of these results are doubtful; see the notes after them.", "structure": {"cell": {"a": 13.528, "b": 7.801, "c": 7.404}, "sites": [["Hg", "4a", 0, 0.1631, 0], ["Cd", "8b", 0.158, 0.3232, 0.4751], ["Te", "8b", 0.1656, 0.3336, 0.8561], ["Se", "4a", 0, 0.1575, 0.361]], "relaxed_in": "r²SCAN+rVV10", "starting_structure": "a calculated one from the Alexandria database"}, "values": {"host_band_gap_eV": 1.01, "stable_charges": [0], "transition_levels": [], "formation_energy_with_fermi_level_at_valence_band_top_eV": {"0": -0.09}, "formation_energy_with_fermi_level_in_mid_gap_eV": -0.09, "growth_for_these_energies": {"favours_the_defect": "most", "chemical_potentials_from_elements_at_0_K_eV": {"Te": 0.0, "Se": -0.42}, "in_equilibrium_with": ["the phases into which the crystal would decompose, in its place", "solid CdSe from the Materials Project", "solid CdTe from the Materials Project"]}}, "ground_state": {"method": "r²SCAN+rVV10", "program": "our DFT code", "energy_above_hull_meV_per_atom": 35, "magnetic_order": "none"}, "notes_on_the_results": {"notes": ["Aligned by the mean electrostatic potential, HSE06's valence-band top lies 0.22 eV below r²SCAN+rVV10's, and its conduction-band bottom 0.22 eV above r²SCAN+rVV10's, whose gap is 0.57 eV with the supercell's settings. These values leave out spin–orbit coupling, which narrows the ground state's gap by 0.19 eV. Unless it is said below, a deep level stays put while those edges move, so its depth changes by that edge's shift.", "The defect is neutral at every Fermi level, with no level in the gap.", "At a charge of 0, it has 2 Cd at 2.78 Å and 2 Hg at 2.80 Å, where Se had 2 Cd at 2.64 Å and 2 Hg at 2.67 to 2.70 Å.", "These energies put the crystal 35 meV per atom above its competing phases of other formulas, so it is taken as level with them, which narrows the chemical potentials' range or fixes them.", "With the Fermi level at the valence-band top, the formation energy is 1.22 eV at a charge of +2. By these runs that charge is never stable, and in a larger cell the defect may not keep it.", "When neutral it costs about nothing, so it mixes freely with the host."], "on_the_method": {"known_error": "This sort of defect wasn't checked systematically, but donors' levels deeper than 0.1 eV were 0.4 eV from measured ones on average, and anion vacancies' 0.6 eV; formation energies were 0.5 eV off for Schottky and Frenkel pairs, nearly all in halides, and a like calculation of neutral oxygen vacancies was 0.8 eV off."}}, "run_times": {"this_property": ["Our DFT code, r²SCAN single point, 2 runs (12 atoms): 14 s (3×3×3 k-mesh) and 35 s (5×5×5 k-mesh) on 4 vCPUs (AMD EPYC).", "Our DFT code, r²SCAN single point with band energies (12 atoms, 72 k-points, bands at 76 k-points): 23 s on 16 vCPUs (AMD EPYC).", "Our DFT code, r²SCAN single point with band energies (12 atoms, 72 k-points, bands at 4 k-points): 23 s on 4 vCPUs (AMD EPYC).", "Our DFT code, HSE06 single point (12 atoms, 36 k-points): 2.3 min on 16 vCPUs (AMD EPYC).", "Our DFT code, r²SCAN single point with band energies (12 atoms, 60 k-points, bands at 4 k-points): 24 s on 4 vCPUs (AMD EPYC).", "Our DFT code, r²SCAN DFPT Γ-point phonons, permittivity and Born charges with their ground state (12 atoms, 5×5×5 k-mesh, further k-points of its own for the field's response): 3.7 min on 16 vCPUs (AMD EPYC).", "pydefect, finite-size charge corrections, 14 runs: 2 s each on 4 vCPUs (AMD EPYC), summing to 28 s.", "Its runs, timed or not, include those on the perfect crystal, and any on an element, but not those behind its hull of competing phases."]}}